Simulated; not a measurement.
{"formula": "BaCu2GeSeS3", "space_group": "P1", "property": "band gap under pressure", "method": {"name": "r²SCAN, from cells of slightly less and more volume with the shape and atoms relaxed, at 0 K", "program": "dft", "known_error": "In our tests of r²SCAN on nine mostly stiff crystals without moments, the gap's dE/d ln V was on average 1.0 eV from the measured one and its dE/dP 7 meV per GPa, though a soft crystal's error per GPa can be many times that."}, "notes": ["The remaining notes are on the crystal's structure and ground state.", "r²SCAN puts Cu's and Ag's filled d levels too high, so such a compound's gap is typically 0.6 to 1.1 eV too narrow, and can close."], "caution": "Some of these results are doubtful; see the notes after them.", "values": {"gap_slope_with_pressure_meV_per_GPa": null, "gap_slope_with_log_volume_eV": null, "least_direct_gap_slope_with_log_volume_eV": null, "hydrostatic_bulk_modulus_GPa": null}, "structure": {"cell": {"a": 6.283, "b": 6.287, "c": 6.332, "alpha": 60.86, "beta": 80.69, "gamma": 61.14}, "sites": [["Ba", "1a", 0, 0, 0], ["Cu", "1a", 0.3333, 0.4901, 0.6599], ["Cu", "1a", 0.6691, 0.4962, 0.3522], ["Ge", "1a", 0.5043, 0.9819, 0.513], ["Se", "1a", 0.4884, 0.3818, 0.1643], ["S", "1a", 0.1747, 0.9377, 0.5024], ["S", "1a", 0.5076, 0.0394, 0.8345], ["S", "1a", 0.8398, 0.6135, 0.5195]], "relaxed_in": "r²SCAN", "starting_structure": "a calculated one from the Open Quantum Materials Database"}, "ground_state": {"method": "r²SCAN", "program": "dft", "energy_above_hull_meV_per_atom": 49, "band_gap_eV": 0.8, "magnetic_order": "none"}, "notes_on_the_results": {"notes": ["Under pressure the cell has a strain that costs next to nothing, so no slope is given.", "A small strain leads to a lower energy, so the structure may be unstable, and these results are for it with its symmetry kept."]}, "run_times": {"this_property": ["r²SCAN relaxation in a fixed cell, 7 runs (8 atoms, 6×6×6 k-mesh): from 34 s to 53 s (both of those: 7 steps) on 16 vCPUs (AMD EPYC), summing to 5.1 min."]}}